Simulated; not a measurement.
{"formula": "MgF2", "space_group": "P4_2/mnm", "property": "relaxed structure and ground state", "method": {"name": "r²SCAN0", "program": "dft", "in_general": "The crystal is relaxed with density functional theory in a plane-wave PAW code, using r²SCAN0, a hybrid of r²SCAN with a quarter of exact exchange, with spin. DFT starts from a learned potential's guess (PET-MAD or PET-OMat) where that lies near the starting structure, and from the starting structure too where the guess goes far. A few collinear magnetic orders are tried wherever a moment survives, and the relaxation keeps the starting symmetry unless such an order lowers it. All this is at 0 K, for perfectly ordered crystals, without zero-point energy, spin–orbit coupling, a Hubbard U or long-range dispersion forces. Here r²SCAN relaxes each crystal first and searches its magnetic orders. r²SCAN0 then relaxes it again on a coarser k-mesh, and its energy is corrected to the usual mesh by the change that r²SCAN shows between the two. In HSE06, where we tested it, that leaves an error of about 2 meV per atom in an insulator, and up to 20 in a metal. Where both functionals give a crystal no moments and a gap of over 0.15 eV, and r²SCAN shows that the coarser mesh displaces its structure, that is corrected in the same way."}, "structure": {"cell": {"a": 4.59, "c": 3.026}, "sites": [["Mg", "2a", 0, 0, 0], ["F", "4f", 0.303, 0.303, 0]], "relaxed_in": "r²SCAN0", "starting_structure": "a measured one from the Crystallography Open Database", "before_relaxation": {"space_group": "P4_2/mnm", "cell": {"a": 4.625, "c": 3.052}, "sites": [["Mg", "2a", 0, 0, 0], ["F", "4f", 0.303, 0.303, 0]]}}, "values": {"volume_Å3_per_atom": 10.63, "density_g_per_cm3": 3.25, "formation_energy_eV_per_atom": -3.934, "band_gap_eV": 10.97, "least_direct_gap_eV": 10.97, "magnetic_order": "none"}, "measured": ["Measured at an unlisted temperature: a = 4.625 Å and c = 3.052 Å (Baur, Acta Crystallographica, 1956; COD 9007434). The relaxed volume is 2.4% smaller. In the measured cell, the relaxed fractional coordinates put every atom within 0.01 Å of its measured place."], "notes_on_the_results": {"notes": ["Relaxed MgF₂: space group P4_2/mnm, 6 atoms in the primitive cell, 10.63 Å³ per atom, 3.25 g/cm³", "Neighbours: Mg has 6 F (2 at 1.97 and 4 at 1.98 Å) [MgF₆ octahedron, angles 80 to 100°]. F has 3 Mg (1 at 1.97 and 2 at 1.98 Å). The shortest Mg–Mg distance is 3.03 Å.", "Formation energy: −3.934 eV per atom, from hcp Mg (space group P6_3/mmc) and F₂ molecules.", "Magnetism: no moments.", "r²SCAN had relaxed the crystal to 10.85 Å³ per atom.", "Band gap (r²SCAN0): 10.97 eV, direct, at Γ. On this structure r²SCAN's gap is 8.22 eV, and direct."]}, "run_times": {"this_calculation": ["r²SCAN single point, 4 runs (6 atoms): from 1 s (54 k-points) to 5 s (128 k-points, spin-polarised) on 4 vCPUs (Intel Xeon), summing to 12 s.", "r²SCAN relaxation (6 atoms, 128 k-points, 4 steps): 6 s on 4 vCPUs (Intel Xeon).", "r²SCAN0 relaxation (6 atoms, 54 k-points, 4 steps): 15 s on 16 vCPUs (Intel Xeon).", "r²SCAN single point with band energies, 2 runs (6 atoms, 144 k-points): 1 s (bands at 3 k-points) and 3 s (bands at 108 k-points) on 4 vCPUs (Intel Xeon).", "r²SCAN0 single point with band energies (6 atoms, 108 k-points, bands at 2 k-points): 16 s on 16 vCPUs (Intel Xeon).", "Together these used 9.7 vCPU-minutes."]}}